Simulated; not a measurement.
{"compound": "Ir(C12H15Si)(cod)", "formula": "C20H27IrSi", "g_per_mol": 487.7, "ligands_with_charges_guessed_from_their_bond_lengths": {"C12H15Si": "C[Si](C)(C)[c-]1ccc2ccccc21, bound by 5 C in the start", "cod": "C1CC=CCCC=C1, bound by 4 C in the start"}, "crystal": "This packing is hypothetical. The start is the measured structure of Co(C12H15Si)(cod) (at 150 K, Fernando Hung-Low and Christopher A. Bradley, 2013, doi:10.1021/ic302320w; COD 4333988), with its Co replaced by Ir. A real crystal of the compound, if there is one, may pack or join in another way, which would probably make it less volatile. As it's used here, it's in Pbca and is made of molecules, with 8 C20H27IrSi in a primitive cell.", "method": "Plane-wave PAW DFT in VASP 6.6.1, at 520 eV, without spin–orbit coupling. rev-vdW-DF2 relaxed the crystal, with its cell and in its starting symmetry unless a mode at Γ proved clearly unstable, and the free molecule. r²SCAN-D4, r²SCAN+rVV10 and, in all but the dearest crystals, PBE0-D4 are single points on those structures. The compound is taken to stay this crystal and to evaporate whole: melting, other crystal forms, the loss of a ligand and decomposition weren't calculated, so a value doesn't show that it can be sublimed. Each molecule is in a cube that keeps it over 9 Å from its images, with a dipole correction. The crystal's k-mesh is 3×1×1 for its energies, in a primitive cell of 6.5×17.4×31.1 Å, and repeats over at least 10.5 Å for its relaxation. PBE0's exact exchange is cut off at 7 Å in both phases. No larger or smaller molecule was tried in the vapour. Its vibrations weren't calculated, so it has no vapour pressure, and the crystal's stability is untested.", "known_errors": ["In a check against measurements, rev-vdW-DF2 met our marks for enthalpies and temperatures, but missed our mark for changes between like compounds. They're mostly halides, carbonyls, cyclopentadienyls and β-diketonates, with no amide or alkoxide. Some vibrations, single points and gases' shapes were redone after its first scores.", "On 69 measured crystals the enthalpy's mean error was 13% in rev-vdW-DF2, 13% in r²SCAN-D4, 19% in r²SCAN+rVV10 and 11% in PBE0-D4, with biases of +8%, +3%, +17% and +3%. Part of that is the measurements', as two of one compound differ by 13% on average, in the 39 that have several. In rev-vdW-DF2 the change between 92 like pairs was off by 14 kJ/mol (81% of its mean size), with the right sign in 40 of the 53 changes of 10 kJ/mol or more.", "On 29, the kelvins at which a measured pressure is reached were off by 8%, 12%, 8% and 12%, in that order of methods, and the pressures by a mean 1.0, 1.6, 1.0 and 1.7 powers of ten. For the 16 metal-organics, hypothetical packings included, log10 of the calculated pressure over the measured one averaged +1.2, +1.9, +0.1 and +2.4, and 9 M(acac)3's entropies of sublimation were 12 to 20% too high, which r²SCAN+rVV10's high enthalpies offset.", "Hypothetical packings were off by 24% in 25 enthalpies and 15% in 6 temperatures, in rev-vdW-DF2. The worst temperature, ZrBr4's, was off by -44%.", "A second DFT program, our DFT code, repeated 44 early crystals' static energies on the same structures. It differed by a mean 1.5% in r²SCAN+rVV10, but was always lower in rev-vdW-DF2: by 4 to 7% for compounds with carbon, and by up to 18% for halides.", "In small crystals, 680 eV (six tested) or finer grids (five) moved the static energies by 0.6% at most. Another 3 Å on the least vacuum and the mesh's least repeat (eleven) moved them by up to 0.3%, or 2% in SbI3. A larger cell for the vibrations moved six crystals' entropies by up to 1.6%, and their lowest optical modes by up to 7%, but in 39 whose first cell had forces of over 0.04 eV/Å it moved the entropy by up to 6%, and in 17 of those a low mode by 10 to 58%. ", "For a random 30 early molecules of over 35 atoms, a longer search of the gas's shapes, from another seed, gained at most 0.6 kJ/mol (0.3% of the static energy). "], "spin": {"net_unpaired_electrons": "0", "about": "No other spin of the crystal's own molecule was calculated."}, "sublimation": [{"change": "Ir(C12H15Si)(cod), crystal → Ir(C12H15Si)(cod), gas", "static_energy_kJ_per_mol": {"rev-vdW-DF2": 129.5, "r²SCAN-D4": 117.5, "r²SCAN+rVV10": 132.8, "PBE0-D4": 116.5, "range": "16.3 kJ/mol, 13% of their mean size"}, "enthalpy_at_298_K_kJ_per_mol_guessed_as_2RT_less": {"rev-vdW-DF2": 124.6, "r²SCAN-D4": 112.5, "r²SCAN+rVV10": 127.8, "PBE0-D4": 111.5, "range": "16.3 kJ/mol, 14% of their mean size"}}], "parts_of_the_first_static_energy_kJ_per_mol": {"parting_the_rigid_molecules_in_rev-vdW-DF2": 131.0, "their_relaxing_in_the_gas_in_rev-vdW-DF2": -1.4, "the_D4_term_of_r²SCAN-D4": 85.3, "the_D4_term_of_PBE0-D4": 137.2}, "in_rev-vdW-DF2": {"mean_bonds_Å": {"relaxed_crystal": {"Ir–C": 2.221}, "gas": {"Ir–C": 2.22}}, "crystal": {"density_g_per_cm3": 1.836, "short_contacts_between_molecules_Å": {"H···H": 2.14, "C···H": 2.75, "C···C": 3.39}, "space_group": "Pbca", "hall_symbol": "-P 2ac 2ab", "cell_Å_and_degrees": [6.538, 17.356, 31.09, 90.0, 90.0, 90.0], "fractional_sites": "Ir 0.9840 0.6395 0.1037; Si 0.1245 0.8273 0.1527; C 0.6922 0.5606 0.2145; C 0.6355 0.6392 0.2165; C 0.8707 0.5377 0.1942; C 0.7563 0.6959 0.1981; C 0.6019 0.6338 0.0441; C 0.0242 0.6901 0.0104; C 0.6428 0.5505 0.0587; C 0.0282 0.6018 0.0069; C 0.2157 0.8618 0.2070; C 0.3169 0.8531 0.1102; C 0.8754 0.8759 0.1396; C 0.7376 0.6906 0.0686; C 0.9308 0.7175 0.0523; C 0.8608 0.5393 0.0742; C 0.0399 0.5639 0.0511; C 0.1911 0.5894 0.1527; C 0.2586 0.6661 0.1433; C 0.9994 0.5945 0.1761; C 0.9418 0.6749 0.1777; C 0.0986 0.7200 0.1552; H 0.5921 0.5176 0.2292; H 0.4927 0.6550 0.2325; H 0.9135 0.4769 0.1925; H 0.7096 0.7564 0.1997; H 0.6263 0.6401 0.0091; H 0.4397 0.6482 0.0499; H 0.1821 0.7121 0.0090; H 0.9447 0.7159 0.9824; H 0.5404 0.5370 0.0859; H 0.6037 0.5086 0.0329; H 0.8926 0.5804 0.9895; H 0.1610 0.5840 0.9874; H 0.1061 0.8453 0.2324; H 0.2333 0.9250 0.2081; H 0.3643 0.8354 0.2152; H 0.4677 0.8274 0.1167; H 0.3382 0.9162 0.1086; H 0.2674 0.8334 0.0782; H 0.8196 0.8597 0.1074; H 0.8956 0.9390 0.1400; H 0.7544 0.8623 0.1630; H 0.6540 0.7316 0.0890; H 0.9743 0.7767 0.0608; H 0.8801 0.4892 0.0954; H 0.1800 0.5305 0.0568; H 0.2801 0.5370 0.1478; H 0.4072 0.6810 0.1299"}, "gas": {"Ir(C12H15Si)(cod)": {"search": "The learned potential OrbMol-v2 relaxed 16 shaken starts, with any groups turned, and no other isomer tried. DFT relaxed the shape that it has in the crystal's start, and the potential's lowest. They ended within 0.3 kJ/mol. One ring was then turned halfway to its next atom and it was relaxed again, which gained under 0.3 kJ/mol, if anything.", "ligand_atoms_at_bonding_distance": "Ir has 9 C", "dipole_D": 0.41, "structure_Å": "Ir -0.580 -0.031 -0.170; Si 2.817 -1.510 0.044; C -0.101 2.159 3.371; C 1.212 2.262 2.856; C -0.914 1.085 3.049; C 1.731 1.297 2.009; C -0.985 2.377 -2.091; C -0.962 -0.549 -3.142; C -2.162 2.408 -1.099; C -2.399 -0.281 -2.658; C 3.970 -2.088 1.416; C 2.472 -2.939 -1.131; C 3.646 -0.095 -0.881; C 0.064 1.347 -1.671; C 0.078 0.003 -2.186; C -2.381 1.063 -0.432; C -2.469 -0.189 -1.136; C -0.983 -1.154 1.690; C 0.029 -1.846 0.944; C -0.398 0.067 2.217; C 0.941 0.170 1.682; C 1.193 -0.991 0.824; H -0.478 2.943 4.030; H 1.825 3.124 3.130; H -1.931 1.013 3.441; H 2.743 1.397 1.611; H -1.336 2.158 -3.112; H -0.517 3.373 -2.141; H -0.802 -1.638 -3.211; H -0.806 -0.148 -4.163; H -1.937 3.135 -0.300; H -3.091 2.765 -1.589; H -2.795 0.647 -3.103; H -3.062 -1.089 -3.004; H 4.158 -1.280 2.142; H 4.943 -2.411 1.011; H 3.534 -2.936 1.968; H 2.066 -3.810 -0.591; H 3.400 -3.264 -1.627; H 1.748 -2.662 -1.913; H 2.996 0.347 -1.651; H 4.556 -0.464 -1.383; H 3.955 0.714 -0.200; H 1.037 1.771 -1.394; H 1.060 -0.472 -2.296; H -2.927 1.125 0.519; H -3.070 -0.973 -0.659; H -1.966 -1.544 1.950; H -0.069 -2.847 0.528"}}}, "run_times": ["r²SCAN single point on a molecule, to choose its spin, in VASP (49 atoms): 113 s on 16 vCPUs (AMD EPYC).", "rev-vdW-DF2 relaxation of a crystal and its cell in VASP, 2 runs (392 atoms): 7,693 to 11,672 s each on 32 vCPUs (Intel Xeon).", "single points on a crystal, up to r²SCAN+rVV10, in VASP (392 atoms): 5,025 s on 32 vCPUs (Intel Xeon).", "single points on a crystal, up to PBE0, in VASP (392 atoms): 32,495 s on 32 vCPUs (AMD EPYC).", "rev-vdW-DF2 single point on a molecule in its crystal's shape, in VASP (49 atoms): 188 s on 16 vCPUs (Intel Xeon).", "a search of a molecule's shapes, with the learned potential OrbMol-v2 (49 atoms): 128 s on 8 vCPUs (AMD EPYC).", "rev-vdW-DF2 relaxation of a molecule in VASP, 3 runs (49 atoms): 1,072 to 1,996 s each on 16 vCPUs (AMD EPYC, Intel Xeon).", "single points on a molecule, up to r²SCAN+rVV10, in VASP (49 atoms): 617 s on 16 vCPUs (AMD EPYC).", "single points on a molecule, up to PBE0, in VASP (49 atoms): 367 s on 16 vCPUs (AMD EPYC)."]}